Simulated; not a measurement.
{"formula": "TaCoAu", "space_group": "Cmcm", "property": "altermagnetism and spin splitting", "method": {"name": "r²SCAN", "program": "dft", "known_error": "Its classing of a given order agreed with a second analysis for all 137 antiferromagnets in our tests, so it is as sure as the calculated order and structure."}, "notes": ["The values leave out spin–orbit coupling.", "The remaining notes are on the crystal's structure and ground state.", "r²SCAN puts the magnetic metals Cr, Fe and Co too low in energy beside many of their compounds, so one that has been made can seem unstable, most of all where that element is among its competing phases.", "A non-collinear magnetic order, of which none was calculated, may be lower.", "r²SCAN can give a metal moments that are too large, or that the real one lacks, and can choose the wrong order."], "caution": "The crystal's structure or ground state is in some doubt; see the notes after the results.", "structure": {"cell": {"a": 3.038, "b": 15.619, "c": 3.856}, "sites": [["Ta", "4c", 0, 0.0963, 0.25], ["Co", "4c", 0, 0.4581, 0.25], ["Au", "4c", 0, 0.2954, 0.25]], "relaxed_in": "r²SCAN", "starting_structure": "a calculated one from the Alexandria database"}, "values": {"is_altermagnet": false, "largest_spin_moment_within_a_sphere_μB": 1.17}, "ground_state": {"method": "r²SCAN", "program": "dft", "energy_above_hull_meV_per_atom": 71, "magnetic_order": "antiferromagnetic"}, "notes_on_the_results": {"notes": ["In the calculated order, spins are opposed in half of the Co–Co pairs at 2.33 Å and in none at 3.04 Å. The real crystal's pattern can be another.", "It isn't an altermagnet, since a translation takes one spin's atoms to the other's, which makes the two spins' bands the same at every k-point. None of the orders that were searched is one.", "The remaining notes are on the crystal's structure and ground state.", "In its magnetic order, a distortion strains the crystal by up to 1.1% and shifts atoms by up to 0.05 Å, which is averaged out in the structure that is given."]}}